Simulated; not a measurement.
{"formula": "La2SiO4Se", "space_group": "Pbcm", "property": "Seebeck coefficient against doping and temperature", "of": {"carriers": "holes"}, "method": {"name": "Boltzmann equation at a constant relaxation time, on HSE06's bands with spin–orbit coupling, as our own script fitted them to its levels and r²SCAN's", "program": "The DFT code and BoltzTraP2 26.3.1", "known_error": "In our only tests with gaps over 1 eV in r²SCAN, on three oxides and TiCoSb, whose gaps reach 2.2 eV, it fell short of all 14 measured coefficients, typically by a third."}, "notes": ["BoltzTraP2 interpolated the bands from 223 k-points that symmetry leaves distinct, and misses further points near the edges by about 2 meV.", "Each mass is that of one parabolic band with as many holes and the same conductivity or Seebeck coefficient.", "While one sign of carrier conducts, the coefficient depends on how the relaxation time changes with energy, and not on its length. The second set of values has scattering in proportion to the density of states, which in doped crystals missed measurements by more, nearly always falling short, and sometimes had the wrong sign.", "The highest power factor is sought among the dopings of 10¹⁷ to 10²¹ per cm³ that give the coefficient the carriers' own sign, and leave the Fermi level within 0.5 eV of the gap.", "Doping only moves the Fermi level in the static crystal's bands, which is crude at 10²¹ per cm³. Phonon drag and polarons are left out, and whether the crystal can be so doped or so heated isn't calculated.", "The remaining notes are on the crystal's structure and ground state.", "The gap in r²SCAN is typically 20 to 30% too narrow, by our tests."], "caution": "Some of these results are doubtful; see the notes after them.", "values": {"net_doping_per_cm3": [1e+18, 1e+19, 1e+20, 1e+21], "seebeck_coefficient_microvolt_per_K": {"300 K": [640, 442, 247, 76], "600 K": [707, 508, 310, 114], "900 K": [734, 536, 337, 135]}, "seebeck_coefficient_with_scattering_by_density_of_states_microvolt_per_K": {"300 K": [608, 410, 217, 95], "600 K": [709, 511, 316, 141], "900 K": [753, 555, 358, 163]}, "seebeck_coefficient_by_axis_microvolt_per_K": {"a": {"300 K": [598, 400, 200, -23], "600 K": [632, 433, 232, 4], "900 K": [650, 451, 250, 25]}, "b": {"300 K": [643, 445, 250, 78], "600 K": [709, 511, 313, 115], "900 K": [736, 538, 339, 136]}, "c": {"300 K": [583, 385, 191, 36], "600 K": [656, 458, 261, 83], "900 K": [699, 507, 310, 135]}}, "conductivity_over_relaxation_time_1e18_per_ohm_m_s": {"300 K": [0.029, 0.29, 2.9, 26], "600 K": [0.027, 0.27, 2.6, 25], "900 K": [0.025, 0.25, 2.5, 24]}, "conductivity_over_relaxation_time_by_axis_1e18_per_ohm_m_s": {"a": {"300 K": [0.0041, 0.041, 0.39, 1.5], "600 K": [0.0024, 0.023, 0.22, 1.0], "900 K": [0.0015, 0.015, 0.14, 0.75]}, "b": {"300 K": [0.083, 0.83, 8.2, 76], "600 K": [0.078, 0.77, 7.7, 73], "900 K": [0.074, 0.74, 7.4, 70]}, "c": {"300 K": [0.00024, 0.0024, 0.021, 0.097], "600 K": [0.00014, 0.0014, 0.013, 0.088], "900 K": [0.00011, 0.0011, 0.011, 0.083]}}, "fermi_level_below_the_valence_band_top_eV": {"300 K": [-0.13, -0.07, -0.01, 0.1], "600 K": [-0.32, -0.2, -0.07, 0.09], "900 K": [-0.51, -0.33, -0.15, 0.08]}, "conductivity_mass_in_electron_masses": {"300 K": [0.97, 0.97, 0.98, 1.1], "600 K": [1.1, 1.1, 1.1, 1.1], "900 K": [1.1, 1.1, 1.1, 1.2]}, "seebeck_mass_in_electron_masses": {"300 K": [3.1, 3.1, 3.1, 2.6], "600 K": [2.6, 2.6, 2.6, 2.1], "900 K": [2.2, 2.1, 2.1, 1.7]}, "highest_power_factor_over_relaxation_time_1e10_W_per_m_K2_s": {"300 K": 22, "600 K": 38, "900 K": 48}, "doping_at_that_power_factor_per_cm3": {"300 K": 3e+20, "600 K": 5e+20, "900 K": 6e+20}, "seebeck_coefficient_at_that_power_factor_microvolt_per_K": {"300 K": 154, "600 K": 176, "900 K": 183}, "gap_of_these_bands_eV": 3.72}, "structure": {"cell": {"a": 6.303, "b": 7.346, "c": 11.221}, "sites": [["La", "4c", 0.1067, 0.25, 0], ["La", "4d", 0.3754, 0.5381, 0.25], ["Si", "4c", 0.6114, 0.25, 0], ["O", "8e", 0.2341, 0.5789, 0.0325], ["O", "8e", 0.4529, 0.2313, 0.6154], ["Se", "4d", 0.0803, 0.8989, 0.25]], "relaxed_in": "r²SCAN", "starting_structure": "a calculated one from the Materials Project"}, "ground_state": {"method": "r²SCAN", "program": "dft", "energy_above_hull_meV_per_atom": 0, "magnetic_order": "none"}, "notes_on_the_results": {"notes": ["The bands are r²SCAN's, corrected by a fit to HSE06's own levels at 59 k-points. Near the edges the fit misses a point that is left out of it by about 29 meV, on average.", "The bands have a gap of 3.72 eV, against a gap of 2.87 eV in r²SCAN with spin–orbit coupling. HSE06 places f bands only roughly, so these results would be unreliable if the narrow f bands of La lay near a band edge, which this calculation doesn't tell.", "Within 0.3 eV of their top, the valence bands have maxima at Γ (one valley) and at the zone-boundary point k = (0, 0, 0.5) (one valley, 0.03 eV lower). Here k is in the reciprocal axes of the conventional cell. Near the conduction band's bottom the fit misses one of HSE06's own levels by 108 meV. Valleys with a barrier of under 15 meV between them count as one.", "The values without an axis are for grains of all orientations side by side. It can conduct under 5% as well along a and along c as it does at best, so the coefficient there is of little use."]}, "run_times": {"this_property": ["r²SCAN+SOC single point with band energies, 9 runs (32 atoms, 16 k-points): from 29 s (bands at 5 k-points) to 1.9 min (bands at 37 k-points) on 16 vCPUs, summing to 11 min.", "Gaussian-process model of a hybrid's correction to the bands, 5 runs: 2 to 4 s each on 4 vCPUs (Intel Xeon), summing to 13 s.", "HSE06+SOC single point with band energies, 9 runs (32 atoms, 8 k-points, bands at 6 k-points, light settings): 1.9 to 3.0 min each on 32 vCPUs, summing to 21 min.", "BoltzTraP2, band interpolation and Boltzmann transport (32 atoms, 37 bands, 223 irreducible k-points): 6 s on 4 vCPUs (Intel Xeon).", "BoltzTraP2, band interpolation and search for valleys (32 atoms, 37 bands, 223 irreducible k-points): 3 s on 4 vCPUs (Intel Xeon).", "Together these used 14 vCPU-hours."]}}